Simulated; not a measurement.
{"formula": "PbMgZnF6", "space_group": "P-31c", "property": "orbital make-up of the electronic states", "method": {"name": "r²SCAN, with Löwdin's projections of the states", "program": "our DFT code", "known_error": "In our tests on 61 crystals, our DFT code and VASP agreed within 0.05 eV on a centre and 1 point on a share nine times in ten, but another choice of orbitals often changes a share by 10 to 60% of itself, and typically moves a centre by 0.1 eV, or by 0.3 for an early metal's d and 0.7 for a metal's p."}, "notes": ["Our DFT code projects the states on free atoms' orbitals, made orthogonal by Löwdin's method, and our own script averages over energy, so counts and shares are approximate.", "A shell's centre is the mean energy of the middle 80% of its filled states, over all its element's atoms, and its marks are the means around their 10% and 90% points. Its count includes its share of the bonds, so a formally empty shell has one too.", "What a shell has below the lowest energy that is counted, as in the 2s bands of N, O and F, is left out, so its count can be short.", "In our tests against measurement (in arXiv:1505.05245 and arXiv:2007.11150), r²SCAN put the d states of Zn and Cd 1.6 to 3.2 eV too high.", "Energies are from the valence-band top, and states are counted down to −12 eV, or −17 for Pb 6s and Zn 3d. A shell may have gaps between its marks, so its centre is a mean and needn't be a level. Weight in a distant band can pull a mark far out, and the centre too.", "The shares of the highest filled and the lowest empty state are means over any states that are degenerate with them. Those within 0.3 eV can differ, since a flatter band nearby can outweigh that state.", "The rest of the states lies in shells that aren't named, such as most elements' outer s, or in no orbital, as between the atoms. Most metals' empty p shells aren't projected on, so their neighbours' counts and shares take in part of that weight.", "These states are calculated without spin–orbit coupling, which would split Pb 6p.", "The remaining notes are on the crystal's structure and ground state.", "Without spin–orbit coupling, the gap in r²SCAN of a halide of Tl or Pb is typically about 10% too narrow.", "With spin–orbit coupling a gap in r²SCAN is usually too narrow, so it needn't be nearer the real one than the gap without."], "structure": {"cell": {"a": 5.305, "c": 10.461}, "sites": [["Pb", "2b", 0, 0, 0], ["Mg", "2c", "1/3", "2/3", 0.25], ["Zn", "2d", "2/3", "1/3", 0.25], ["F", "12i", 0.0061, 0.3728, 0.1449]], "relaxed_in": "r²SCAN", "starting_structure": "a calculated one from the Alexandria database"}, "values": {"filled_shells": {"Pb 6s": {"electrons_per_atom": 1.9, "centre_eV": -4.4, "lower_mark_eV": -6.6, "upper_mark_eV": -0.4}, "Pb 6p": {"electrons_per_atom": 0.6, "centre_eV": -3.59, "lower_mark_eV": -4.9, "upper_mark_eV": -2.1}, "Zn 3d": {"electrons_per_atom": 10.0, "centre_eV": -3.34, "lower_mark_eV": -4.8, "upper_mark_eV": -1.2}, "F 2p": {"electrons_per_atom": 5.8, "centre_eV": -3.02, "lower_mark_eV": -4.8, "upper_mark_eV": -1.5}}, "shares_within_0.3_eV_of_the_valence_band_top_percent": {"F 2p": 61, "Pb 6s": 26, "Zn 3d": 12, "the rest": 1}, "shares_within_0.3_eV_of_the_conduction_band_bottom_percent": {"Pb 6p": 58, "F 2p": 7, "the rest": 34}, "shares_of_the_highest_filled_state_percent": {"F 2p": 62, "Pb 6s": 26, "Zn 3d": 11, "the rest": 1}, "shares_of_the_lowest_empty_state_percent": {"Pb 6p": 57, "F 2p": 6, "the rest": 36}}, "ground_state": {"method": "r²SCAN", "program": "our DFT code", "energy_above_hull_meV_per_atom": 19, "magnetic_order": "none"}, "run_times": {"this_property": ["Our DFT code, r²SCAN single point with density of states (18 atoms, 108 k-points, 864-point k-mesh for the density of states): 12 s on 16 vCPUs (AMD EPYC)."]}}